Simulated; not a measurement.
{"formula": "MnB2", "space_group": "P6/mmm", "property": "shifts of the vibrations at Γ with pressure", "method": {"name": "harmonic modes at Γ, from force constants by displacements in r²SCAN, in cells with 2% less and more volume, with the shape and atoms relaxed, in the same magnetic order", "program": "The DFT code, with our own scripts for the modes and their slopes", "known_error": "In our only test on a metal, Sb, the slope was nearly twice the measured one, while in 14 insulators without moments, half of 62 measured slopes, all under 10 cm⁻¹ per GPa, were met within 0.4."}, "notes": ["A Grüneisen parameter is −d ln ν/d ln V, and a slope is that times the frequency over the bulk modulus, both at zero pressure and 0 K.", "In our tests, two codes' Grüneisen parameters differed by up to 0.15 for lines above 170 cm⁻¹, and mostly by up to 0.4 for those from 90 to 150, and none under 90 was compared.", "The k-points can move a metal's low modes far: in our tests a denser mesh raised one by half in one metal, and made a large imaginary one real in another.", "The remaining notes are on the crystal's structure and ground state.", "r²SCAN can give a metal moments that are too large, or that the real one lacks, and can choose the wrong order."], "caution": "Some of these results are doubtful; see the notes after them.", "structure": {"cell": {"a": 3.005, "c": 3.02}, "sites": [["Mn", "1a", 0, 0, 0], ["B", "2d", "1/3", "2/3", 0.5]], "relaxed_in": "r²SCAN", "starting_structure": "a measured one from the Crystallography Open Database"}, "values": {"highest_mode_slope_cm-1_per_GPa": 4.5, "highest_mode_gruneisen_parameter": 0.96, "least_gruneisen_parameter_of_modes_from_50_cm-1": 0.66, "modes": [{"frequency_cm-1": 380, "symmetry": "E1u", "allowed_in": "infrared", "gruneisen_parameter": 1.49, "slope_cm-1_per_GPa": 3.0, "kinetic_energy_and_motion": "B 72%, Mn 28%"}, {"frequency_cm-1": 478, "symmetry": "A2u", "allowed_in": "infrared", "gruneisen_parameter": 1.55, "slope_cm-1_per_GPa": 4.0, "kinetic_energy_and_motion": "B 72%, Mn 28%"}, {"frequency_cm-1": 522, "symmetry": "B1g", "allowed_in": "neither Raman nor infrared", "gruneisen_parameter": 0.66, "slope_cm-1_per_GPa": 1.9, "kinetic_energy_and_motion": "B 100%"}, {"frequency_cm-1": 876, "symmetry": "E2g", "allowed_in": "Raman", "gruneisen_parameter": 0.96, "slope_cm-1_per_GPa": 4.5, "kinetic_energy_and_motion": "B 100%; stretches B–B"}], "bulk_modulus_GPa": 188, "percent_change_of_axes_for_1_percent_of_volume": {"a": 0.24, "c": 0.52}}, "measured": ["Measured: bulk modulus 169.9 GPa (powder, X-ray diffraction in a diamond anvil cell)."], "ground_state": {"method": "r²SCAN", "program": "dft", "energy_above_hull_meV_per_atom": 3, "magnetic_order": "antiferromagnetic"}, "notes_on_the_results": {"notes": ["If it's really a metal, free electrons largely hide the infrared lines.", "A separate calculation of its harmonic spectrum, by frozen waves, found no imaginary mode at its own wavevectors."]}, "run_times": {"this_property": ["r²SCAN relaxation in a fixed cell, 5 runs (6 atoms, 2,048 k-points, spin-polarised, 1 step): 5 to 8 s each on 16 vCPUs (AMD EPYC), summing to 30 s.", "r²SCAN finite-difference Γ-point phonons with their ground state, 3 runs (6 atoms, 2,048 k-points, spin-polarised): 64 to 76 s each on 16 vCPUs (AMD EPYC), summing to 3.4 min.", "Together these used 63 vCPU-minutes."]}}